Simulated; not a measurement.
{"formula": "Mg3Co2Si", "space_group": "Fd-3m", "property": "plasma frequency and Fermi velocity", "method": {"name": "r²SCAN", "program": "The DFT code and BoltzTraP2 26.3.1", "known_error": "In our tests on 28 metals, its plasma frequencies missed the measured ones by 13% in the median and were mostly too high, most of all in the magnets Fe and FeSn, at 1.7 and 2.6 times the measured."}, "notes": ["BoltzTraP2 interpolated the bands from 35 irreducible k-points. The sums over the Fermi surface are at 300 K, without spin–orbit coupling. The plasma frequency is Drude's, unscreened. All electrons are taken to have one mean free path λ, which isn't calculated. Correlations that make electrons heavier are left out.", "These are the figures of the magnetic order that is given, and can change much with that order.", "The remaining notes are on the crystal's structure and ground state.", "r²SCAN puts the magnetic metals Cr, Fe and Co too low in energy beside many of their compounds, so one that has been made can seem unstable, most of all where that element is among its competing phases.", "r²SCAN can give a metal moments that are too large, or that the real one lacks, and can choose the wrong order."], "structure": {"origin_choice": 2, "cell": {"a": 11.257}, "sites": [["Mg", "48f", 0.4277, 0.125, 0.125], ["Co", "32e", 0.2034, 0.2034, 0.2034], ["Si", "16c", 0, 0, 0]], "relaxed_in": "r²SCAN", "starting_structure": "a guess, made by putting other elements into another crystal's structure, and relaxing or resizing it with learned potentials"}, "values": {"plasma_frequency_eV": 1.81, "rms_fermi_velocity_1e5_m_per_s": 1.98, "resistivity_times_mean_free_path_1e-16_ohm_m2": 31.6}, "ground_state": {"method": "r²SCAN", "program": "dft", "energy_above_hull_meV_per_atom": 11, "magnetic_order": "antiferromagnetic"}, "notes_on_the_results": {"notes": ["On their own k-mesh, these sums have 0.48 states per eV and atom at the Fermi level."]}, "run_times": {"this_property": ["r²SCAN single point with band energies, 3 runs (24 atoms, 7×7×7 k-mesh, spin-polarised): from 26 s (bands at 35 k-points) to 2.2 min (bands at 320 k-points) on 16 vCPUs, summing to 3.5 min.", "BoltzTraP2, band interpolation and Boltzmann transport, 2 runs (24 atoms): 5 s (20 bands, 16 irreducible k-points) and 5 s (22 bands, 35 irreducible k-points) on 4 vCPUs (AMD EPYC).", "Together these used 57 vCPU-minutes."]}}